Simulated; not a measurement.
{"formula": "Ba7TiN6", "space_group": "Pbcn", "property": "electric field gradients and quadrupole couplings", "method": {"name": "r²SCAN", "program": "dft", "known_error": "In our tests on 74 crystals, 83 quadrupole couplings of various elements lay typically 10% from the measured ones, and within 25% four times in five, though small ones can be far off."}, "notes": ["The gradients are for atoms at rest. Vzz is the tensor's principal value of largest size. A coupling is the size of eQVzz/h, for the isotope's tabulated quadrupole moment Q (Stone, IAEA, INDC(NDS)-0833, 2021). A site's number counts its element's sites in the structure's order.", "The remaining notes are on the crystal's structure and ground state.", "The gap in r²SCAN is typically 20 to 30% too narrow, by our tests."], "caution": "Some of these results are doubtful; see the notes after them.", "values": {"sites": {"Ba1": {"Vzz_1e21_V_per_m2": -35.0, "asymmetry": 0.11, "isotope": "137Ba", "quadrupole_coupling_size_MHz": 200, "highest_NQR_line_MHz": 100}, "Ba2": {"Vzz_1e21_V_per_m2": -14.8, "asymmetry": 0.6, "isotope": "137Ba", "quadrupole_coupling_size_MHz": 84.4, "highest_NQR_line_MHz": 44.6}, "Ba3": {"Vzz_1e21_V_per_m2": 11.7, "asymmetry": 0.71, "isotope": "137Ba", "quadrupole_coupling_size_MHz": 66.7, "highest_NQR_line_MHz": 36.0}, "Ba4": {"Vzz_1e21_V_per_m2": -16.6, "asymmetry": 0.77, "isotope": "137Ba", "quadrupole_coupling_size_MHz": 95.0, "highest_NQR_line_MHz": 52.0}, "Ti": {"Vzz_1e21_V_per_m2": 2.15, "asymmetry": 0.2, "isotope": "49Ti", "quadrupole_coupling_size_MHz": 12.8, "highest_NQR_line_MHz": 2.74}, "N1": {"Vzz_1e21_V_per_m2": -2.95, "asymmetry": 0.83, "Vzz_axis": "towards a neighbouring Ti", "isotope": "14N", "quadrupole_coupling_size_MHz": 1.46, "highest_NQR_line_MHz": 1.4}, "N2": {"Vzz_1e21_V_per_m2": -1.97, "asymmetry": 0.58, "Vzz_axis": "at 13° to its shortest bond (to Ti)", "isotope": "14N", "quadrupole_coupling_size_MHz": 0.976, "highest_NQR_line_MHz": 0.873}, "N3": {"Vzz_1e21_V_per_m2": -1.54, "asymmetry": 0.45, "Vzz_axis": "at 47° to its shortest bond (to Ba)", "isotope": "14N", "quadrupole_coupling_size_MHz": 0.759, "highest_NQR_line_MHz": 0.655}}}, "structure": {"cell": {"a": 12.416, "b": 6.988, "c": 14.448}, "sites": [["Ba", "4c", 0, 0.0716, 0.25], ["Ba", "8d", 0.0338, 0.2424, 0.5201], ["Ba", "8d", 0.212, 0.4018, 0.1251], ["Ba", "8d", 0.2312, 0.3309, 0.8722], ["Ti", "4c", 0, 0.5788, 0.25], ["N", "8d", 0.0522, 0.419, 0.3507], ["N", "8d", 0.1177, 0.253, 0.7102], ["N", "8d", 0.1637, 0.1036, 0.0008]], "relaxed_in": "r²SCAN", "starting_structure": "a calculated one from the Materials Project"}, "ground_state": {"method": "r²SCAN", "program": "dft", "energy_above_hull_meV_per_atom": 35, "magnetic_order": "none"}, "notes_on_the_results": {"notes": ["By Löwdin's projections, N1's p orbital along the axis of Vzz holds 1.43 electrons, and the two across it 1.38 each on average; N2's p orbital along the axis of Vzz holds 1.41 electrons, and the two across it 1.39 each on average; N3's p orbital along the axis of Vzz holds 1.40 electrons, and the two across it 1.36 each on average. These counts move charge from anions to cations, so they compare only between sites with like neighbours, and to about 0.03 electron. In our tests an imbalance of under 0.2 electron followed the gradient poorly.", "Where the asymmetry is near 1, Vzz's sign and axis say little."]}, "run_times": {"this_property": ["r²SCAN single point with electric field gradients (56 atoms, 32 k-points): 49 s on 16 vCPUs (Intel Xeon).", "r²SCAN single point (56 atoms, 32 k-points): 1.9 min on 16 vCPUs (Intel Xeon).", "Together these used 44 vCPU-minutes."]}}